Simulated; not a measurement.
{"formula": "Sr3Ag4Sn4", "space_group": "Immm", "property": "Bader charges", "method": {"name": "r²SCAN, with Bader's analysis of the density", "program": "our DFT code", "known_error": "In our tests on over 100 crystals, our DFT code's and VASP's mean charges of an element differed by 0.01 e in the median, and by about 0.3 e at most, in perchlorates, where our DFT code's match a calculation with all the electrons."}, "notes": ["Sites are numbered by element in the order of the structure's list, and are given only where an element's atoms differ by 0.05 e or more.", "A Bader charge is not an oxidation state: in a salt it's usually smaller, and in an alloy it also counts how the atoms share the space.", "Our own script averages the atoms' charges, and gives any maximum of the density on a bond between two like atoms of a non-metal or metalloid to those atoms.", "Electrons between the atoms, as in an electride, count as an atom's unless the density has a maximum there.", "The values leave out spin–orbit coupling."], "caution": "The crystal's structure or ground state is in some doubt; see the notes after the results.", "values": {"mean_charges_e": {"Sr": 1.42, "Ag": -0.64, "Sn": -0.42}, "charges_of_unlike_sites_e": {"Ag1": -0.68, "Ag2": -0.61, "Sn1": -0.15, "Sn2": -0.69}, "mean_basin_volumes_Å3": {"Sr": 20.9, "Ag": 27.9, "Sn": 31.9}}, "structure": {"cell": {"a": 4.363, "b": 4.805, "c": 28.818}, "sites": [["Sr", "2a", 0, 0, 0], ["Sr", "4j", 0.5, 0, 0.3539], ["Ag", "4i", 0, 0, 0.4512], ["Ag", "4j", 0.5, 0, 0.1893], ["Sn", "4i", 0, 0, 0.2531], ["Sn", "4j", 0.5, 0, 0.094]], "relaxed_in": "r²SCAN", "starting_structure": "a calculated one from the Alexandria database"}, "ground_state": {"method": "r²SCAN", "program": "our DFT code", "energy_above_hull_meV_per_atom": 73, "magnetic_order": "none"}, "notes_on_the_results": {"notes": ["The remaining notes are on the crystal's structure and ground state.", "Another structure of this formula, one from Alexandria in space group Immm too but with its atoms arranged differently, lies 41 meV per atom below the crystal."]}, "run_times": {"this_property": ["Our DFT code, r²SCAN single point with Bader charges (11 atoms, 288 k-points): 88 s on 4 vCPUs (Intel Xeon)."]}}